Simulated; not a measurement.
{"material": "Tl(0001) on YF₃(010) (β-YF₃ structure)", "family": "metal films on oxides and halides", "design": {"metal": "Tl(0001)", "substrate": "YF3(010)"}, "interface": "Tl(0001) on YF₃(010) (β-YF₃ structure)", "metal_structure": "hcp", "model": "A clean film on a clean face, at 0 K. It is strained to a common cell with at least six of its atoms to a layer, and never to a smaller one or a multiple of that, even where the two lattices match, so it usually meets the face at many different sites. The work of adhesion is the work to part them, or twice the metal's surface energy if that is less. The contact angle follows from it by the Young–Dupré equation.", "method": "r²SCAN+rVV10 with PAW, in the DFT code. The learned potential PET-MAD searched for the face's reconstruction and the film's placing, and DFT relaxed the lowest that it found, with the ceramic's lower half held and the film's outer layers rigid. There is no dipole correction. Each material's crystal, the ceramic's surface energy and the metal's were calculated once beforehand, and aren't among this design's timed runs. The crystals are from the DFT code, and a surface energy whose method isn't given above is from the DFT code.", "check_against_measurements": {"summary": "The work of adhesion was compared with published wetting, mostly read at second hand (Harding 1970, Ogino 1973, Li 1992, Gladkikh 2015, and others). Nearly all is of liquid drops, whose works were divided by 0.78, the median ratio of the liquids' measured tensions to the calculated surface energies. On 46 pairs, changes were 0.73 J/m² off, against 0.84 for predicting none, but changes of substrate alone were no better than predicting none, and Fe, Co and Ni on silica came out about 1 J/m² too low. So the least change is supported only for a change of metal. A single contact angle, fitted to all pairs, does better, at 0.60. Pairs that reacted in the laboratory were left out, though some are allowed here, such as Ti on MgO. The angle was not scored, and the height and the barrier are unchecked. Three pairs that were found later, on Y₂O₃ and BaTiO₃, were missed by 0.4 to 0.6 J/m², and leave those figures nearly as they are. Only 16 of the listed crystals were compared, so the rest are unchecked, as are films of Sb, Bi and compounds.", "properties": {"work of adhesion": {"bar": "missed, with an error in a change of 0.73 J/m² where at most 0.45 was allowed, and 73% of signs right where 80% were needed", "least_change_taken_as_resolved": "0.8 J/m²"}}, "failed": {"a work of adhesion's change between two substrates": "an error in a change of 0.68 J/m², against a bar of 0.45 and 0.60 for predicting no change"}}, "work_of_adhesion_J_per_m2": 0.28, "work_to_part_J_per_m2": 0.28, "work_to_part_before_sides_relax_J_per_m2": 0.29, "work_to_part_by_PET_MAD_J_per_m2": 0.25, "given_back_as_sides_relax_J_per_m2": {"film": 0.0, "ceramic": 0.0}, "contact_angle_degrees": 113, "metal_surface_energy_J_per_m2": 0.47, "ceramic_surface_energy_mean_of_both_faces_J_per_m2": 0.81, "first_layer_above_highest_ceramic_atom_angstrom": 2.81, "first_layer_to_nearest_ceramic_atom": {"Tl–F": {"least_angstrom": 3.04, "mean_angstrom": 3.22, "film_atoms": 8, "film_atoms_near_the_least": 7, "near_means_within_angstrom": 0.35}, "Tl–Y": {"least_angstrom": 4.19, "mean_angstrom": 4.33, "film_atoms": 8, "film_atoms_near_the_least": 7, "near_means_within_angstrom": 0.35}}, "in_the_top_angstrom_of_a_cell_of_the_bare_face": "2 F", "area_angstrom2": 83.0, "film_principal_strains": [0.0532, -0.0656], "angle_as_laid_between_film_shortest_in_plane_bond_and_face_shortest_repeat_degrees": 0.0, "k_mesh": [4, 2, 1], "electron_barrier_with_HSE06_edges_eV": 3.02, "ceramic_HSE06_gap_on_its_mesh_eV": 10.32, "barrier_range_over_the_middle_atoms_eV": 0.04, "barrier_definition": "The bulk's HSE06 conduction edge, lined up on the electrostatic potential at the slab's middle atoms, less the slab's r²SCAN+rVV10 Fermi level. The range is the span of those atoms' line-ups. That span is between single sites of a thin, relaxed slab, and isn't the mean's error. In 173 test designs the innermost atoms alone moved the mean by at most about 0.25 eV.", "crystals": ["YF₃ is indexed in Pnma, with a = 6.364 Å, b = 6.838 Å, c = 4.347 Å, as DFT relaxed it. It started from the Crystallography Open Database's entry 4124705, which PET-MAD relaxed first."], "structure_relaxed_by_PET_MAD": {"cell_angstrom": [[0.0, 6.364, 0.0], [-13.041, 0.0, 0.0], [0.0, 0.0, 35.145]], "elements": ["F", "F", "F", "F", "F", "F", "Y", "Y", "Y", "Y", "Y", "Y", "F", "F", "F", "F", "F", "F", "F", "F", "F", "F", "F", "F", "F", "F", "F", "F", "F", "F", "Y", "Y", "Y", "Y", "Y", "Y", "F", "F", "F", "F", "F", "F", "F", "F", "F", "F", "F", "F", "F", "F", "F", "F", "F", "F", "Y", "Y", "Y", "Y", "Y", "Y", "F", "F", "F", "F", "F", "F", "F", "F", "F", "F", "F", "F", "F", "F", "F", "F", "F", "F", "Y", "Y", "Y", "Y", "Y", "Y", "F", "F", "F", "F", "F", "F", "F", "F", "F", "F", "F", "F", "Tl", "Tl", "Tl", "Tl", "Tl", "Tl", "Tl", "Tl", "Tl", "Tl", "Tl", "Tl", "Tl", "Tl", "Tl", "Tl", "Tl", "Tl", "Tl", "Tl", "Tl", "Tl", "Tl", "Tl", "Tl", "Tl", "Tl", "Tl", "Tl", "Tl", "Tl", "Tl"], "positions_angstrom": [[-4.954, 1.011, 5.5], [-0.607, 1.011, 5.5], [-9.301, 1.011, 5.5], [-5.917, 4.194, 5.5], [-1.57, 4.194, 5.5], [-10.264, 4.194, 5.5], [-4.697, 5.563, 6.757], [-0.35, 5.563, 6.757], [-9.043, 5.563, 6.757], [-6.174, 2.38, 6.757], [-1.827, 2.38, 6.757], [-10.521, 2.38, 6.757], [-8.242, 3.318, 6.714], [-3.895, 3.318, 6.714], [-12.589, 3.318, 6.714], [-6.976, 0.136, 6.714], [-2.629, 0.136, 6.714], [-11.323, 0.136, 6.714], [-5.964, 4.236, 8.074], [-1.617, 4.236, 8.074], [-10.311, 4.236, 8.074], [-4.906, 1.054, 8.074], [-0.559, 1.054, 8.074], [-9.253, 1.054, 8.074], [-7.05, 2.139, 8.891], [-2.703, 2.139, 8.891], [-11.397, 2.139, 8.891], [-8.167, 5.321, 8.892], [-3.82, 5.321, 8.892], [-12.514, 5.321, 8.892], [-8.412, 0.831, 10.19], [-4.065, 0.831, 10.19], [-12.759, 0.831, 10.19], [-6.803, 4.013, 10.19], [-2.457, 4.013, 10.19], [-11.15, 4.013, 10.19], [-4.725, 3.042, 10.198], [-0.378, 3.042, 10.198], [-9.072, 3.042, 10.198], [-6.144, 6.225, 10.198], [-1.797, 6.225, 10.198], [-10.491, 6.225, 10.198], [-8.18, 5.308, 11.468], [-3.833, 5.308, 11.468], [-12.527, 5.308, 11.468], [-7.034, 2.126, 11.468], [-2.687, 2.126, 11.468], [-11.381, 2.126, 11.468], [-4.849, 1.044, 12.386], [-0.502, 1.045, 12.386], [-9.196, 1.044, 12.386], [-6.016, 4.225, 12.386], [-1.67, 4.225, 12.386], [-10.363, 4.225, 12.386], [-4.612, 5.505, 13.617], [-0.265, 5.505, 13.616], [-8.958, 5.505, 13.616], [-6.256, 2.322, 13.617], [-1.91, 2.322, 13.617], [-10.603, 2.322, 13.616], [-8.321, 3.297, 13.662], [-3.974, 3.297, 13.662], [-12.668, 3.298, 13.663], [-6.89, 0.113, 13.662], [-2.544, 0.113, 13.663], [-11.237, 0.114, 13.662], [-5.992, 4.202, 14.967], [-1.645, 4.202, 14.967], [-10.339, 4.203, 14.966], [-4.873, 1.02, 14.967], [-0.527, 1.022, 14.966], [-9.22, 1.022, 14.965], [-7.063, 2.11, 15.806], [-2.718, 2.111, 15.808], [-11.411, 2.112, 15.806], [-8.149, 5.294, 15.806], [-3.803, 5.294, 15.807], [-12.496, 5.295, 15.807], [-8.362, 0.798, 17.07], [-4.015, 0.796, 17.075], [-12.707, 0.8, 17.073], [-6.854, 3.98, 17.074], [-2.508, 3.982, 17.074], [-11.2, 3.981, 17.073], [-4.793, 3.037, 17.186], [-0.445, 3.041, 17.182], [-9.141, 3.037, 17.178], [-6.072, 6.216, 17.181], [-1.725, 6.219, 17.179], [-10.42, 6.22, 17.178], [-8.082, 5.346, 18.407], [-3.733, 5.345, 18.411], [-12.427, 5.348, 18.41], [-7.134, 2.162, 18.407], [-2.783, 2.163, 18.408], [-11.479, 2.164, 18.41], [-6.643, 9.39, 21.263], [-5.009, 6.226, 21.261], [-9.903, 9.394, 21.263], [-8.26, 6.197, 21.247], [-13.166, 9.406, 21.223], [-11.518, 6.204, 21.192], [-16.428, 9.407, 21.202], [-14.786, 6.238, 21.263], [-6.626, 4.874, 24.121], [-4.998, 8.05, 24.119], [-9.885, 4.855, 24.115], [-8.258, 8.051, 24.114], [-13.141, 4.85, 24.094], [-11.524, 8.027, 24.084], [-16.408, 4.863, 24.094], [-14.784, 8.046, 24.108], [-6.624, 9.413, 26.886], [-4.994, 6.231, 26.886], [-9.884, 9.413, 26.886], [-8.254, 6.231, 26.886], [-13.144, 9.413, 26.886], [-11.514, 6.231, 26.886], [-16.405, 9.413, 26.886], [-14.775, 6.231, 26.886], [-6.624, 5.17, 29.645], [-4.994, 8.352, 29.645], [-9.884, 5.17, 29.645], [-8.254, 8.352, 29.645], [-13.144, 5.17, 29.645], [-11.514, 8.352, 29.645], [-16.405, 5.17, 29.645], [-14.775, 8.352, 29.645]]}, "structure_relaxed_by_DFT": {"cell_angstrom": [[0.0, 6.364, 0.0], [-13.041, 0.0, 0.0], [0.0, 0.0, 35.145]], "elements": ["F", "F", "F", "F", "F", "F", "Y", "Y", "Y", "Y", "Y", "Y", "F", "F", "F", "F", "F", "F", "F", "F", "F", "F", "F", "F", "F", "F", "F", "F", "F", "F", "Y", "Y", "Y", "Y", "Y", "Y", "F", "F", "F", "F", "F", "F", "F", "F", "F", "F", "F", "F", "F", "F", "F", "F", "F", "F", "Y", "Y", "Y", "Y", "Y", "Y", "F", "F", "F", "F", "F", "F", "F", "F", "F", "F", "F", "F", "F", "F", "F", "F", "F", "F", "Y", "Y", "Y", "Y", "Y", "Y", "F", "F", "F", "F", "F", "F", "F", "F", "F", "F", "F", "F", "Tl", "Tl", "Tl", "Tl", "Tl", "Tl", "Tl", "Tl", "Tl", "Tl", "Tl", "Tl", "Tl", "Tl", "Tl", "Tl", "Tl", "Tl", "Tl", "Tl", "Tl", "Tl", "Tl", "Tl", "Tl", "Tl", "Tl", "Tl", "Tl", "Tl", "Tl", "Tl"], "positions_angstrom": [[-4.954, 1.011, 5.5], [-0.607, 1.011, 5.5], [-9.301, 1.011, 5.5], [-5.917, 4.194, 5.5], [-1.57, 4.194, 5.5], [-10.264, 4.194, 5.5], [-4.697, 5.563, 6.757], [-0.35, 5.563, 6.757], [-9.043, 5.563, 6.757], [-6.174, 2.38, 6.757], [-1.827, 2.38, 6.757], [-10.521, 2.38, 6.757], [-8.242, 3.318, 6.714], [-3.895, 3.318, 6.714], [-12.589, 3.318, 6.714], [-6.976, 0.136, 6.714], [-2.629, 0.136, 6.714], [-11.323, 0.136, 6.714], [-5.964, 4.236, 8.074], [-1.617, 4.236, 8.074], [-10.311, 4.236, 8.074], [-4.906, 1.054, 8.074], [-0.559, 1.054, 8.074], [-9.253, 1.054, 8.074], [-7.05, 2.139, 8.891], [-2.703, 2.139, 8.891], [-11.397, 2.139, 8.891], [-8.167, 5.321, 8.892], [-3.82, 5.321, 8.892], [-12.514, 5.321, 8.892], [-8.412, 0.831, 10.19], [-4.065, 0.831, 10.19], [-12.759, 0.831, 10.19], [-6.803, 4.013, 10.19], [-2.457, 4.013, 10.19], [-11.15, 4.013, 10.19], [-4.725, 3.042, 10.198], [-0.378, 3.042, 10.198], [-9.072, 3.042, 10.198], [-6.144, 6.225, 10.198], [-1.797, 6.225, 10.198], [-10.491, 6.225, 10.198], [-8.18, 5.308, 11.468], [-3.833, 5.308, 11.468], [-12.527, 5.308, 11.468], [-7.034, 2.126, 11.468], [-2.687, 2.126, 11.468], [-11.381, 2.126, 11.468], [-4.856, 1.05, 12.336], [-0.509, 1.051, 12.335], [-9.203, 1.051, 12.335], [-6.012, 4.233, 12.336], [-1.665, 4.233, 12.335], [-10.358, 4.233, 12.335], [-4.628, 5.521, 13.608], [-0.281, 5.522, 13.608], [-8.975, 5.521, 13.608], [-6.239, 2.339, 13.608], [-1.893, 2.34, 13.608], [-10.586, 2.34, 13.608], [-8.317, 3.31, 13.601], [-3.97, 3.311, 13.599], [-12.664, 3.311, 13.6], [-6.897, 0.128, 13.6], [-2.551, 0.129, 13.601], [-11.244, 0.129, 13.6], [-5.988, 4.206, 14.91], [-1.642, 4.209, 14.908], [-10.336, 4.208, 14.909], [-4.879, 1.025, 14.91], [-0.532, 1.027, 14.908], [-9.227, 1.024, 14.909], [-7.079, 2.105, 15.719], [-2.734, 2.108, 15.719], [-11.425, 2.106, 15.72], [-8.134, 5.288, 15.718], [-3.79, 5.288, 15.721], [-12.482, 5.29, 15.72], [-8.361, 0.775, 17.035], [-4.012, 0.775, 17.038], [-12.708, 0.778, 17.036], [-6.855, 3.956, 17.036], [-2.506, 3.959, 17.035], [-11.202, 3.958, 17.038], [-4.79, 3.014, 17.089], [-0.442, 3.018, 17.078], [-9.14, 3.012, 17.08], [-6.075, 6.193, 17.085], [-1.731, 6.199, 17.076], [-10.426, 6.198, 17.086], [-8.113, 5.302, 18.275], [-3.754, 5.308, 18.282], [-12.463, 5.308, 18.279], [-7.108, 2.121, 18.277], [-2.749, 2.123, 18.276], [-11.457, 2.126, 18.281], [-6.63, 9.47, 21.135], [-5.006, 6.283, 21.083], [-9.884, 9.458, 21.055], [-8.257, 6.284, 21.144], [-13.152, 9.441, 21.037], [-11.513, 6.265, 21.104], [-16.418, 9.452, 21.125], [-14.782, 6.261, 21.025], [-6.616, 5.045, 23.804], [-5.006, 8.206, 23.803], [-9.895, 5.012, 23.794], [-8.28, 8.23, 23.796], [-13.165, 5.003, 23.765], [-11.523, 8.213, 23.769], [-16.404, 5.04, 23.775], [-14.768, 8.18, 23.769], [-6.633, 9.503, 26.355], [-5.003, 6.321, 26.355], [-9.893, 9.503, 26.355], [-8.263, 6.321, 26.355], [-13.154, 9.503, 26.355], [-11.523, 6.321, 26.355], [-16.414, 9.503, 26.355], [-14.784, 6.321, 26.355], [-6.633, 5.26, 29.113], [-5.003, 8.443, 29.113], [-9.893, 5.26, 29.113], [-8.263, 8.443, 29.113], [-13.154, 5.26, 29.113], [-11.523, 8.443, 29.113], [-16.414, 5.26, 29.113], [-14.784, 8.443, 29.113]]}, "run_times": ["search of a film's placings with PET-MAD (128 atoms): 71 s on 16 vCPUs (AMD EPYC).", "r²SCAN+rVV10 relaxation of a slab, 5 runs (32 to 128 atoms): 43 to 329 s each on 16 vCPUs (AMD EPYC, Intel Xeon).", "r²SCAN+rVV10 relaxation of a joined cell (128 atoms): 580 s on 16 vCPUs (Intel Xeon).", "r²SCAN+rVV10 relaxation of a bare slab, 2 runs (96 atoms): 127 to 267 s each on 16 vCPUs (Intel Xeon).", "r²SCAN+rVV10 relaxation of a bare film in the DFT code, 2 runs (32 atoms): 124 to 179 s each on 16 vCPUs (Intel Xeon).", "r²SCAN+rVV10 single point of a crystal (16 atoms): 6 s on 16 vCPUs (AMD EPYC).", "HSE06 single point of a crystal (16 atoms): 25 s on 16 vCPUs (Intel Xeon).", "r²SCAN+rVV10 single point of a joined cell (128 atoms): 128 s on 16 vCPUs (Intel Xeon)."]}